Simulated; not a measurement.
{"material": "amorphous Ge₁₄Se₈₆", "family": "selector and phase-change alloys", "design": {"base": "Se", "second": "Ge", "second_percent": 14, "third": null, "third_percent": 0, "fourth": null, "fourth_percent": 0}, "nominal_atomic_percent": {"Ge": 14.0, "Se": 86.0}, "method": "One cell of this glass, which learned potentials quenched from the melt and DFT then relaxed. One cell's values scatter about the glass's. The melts were cooled under a load, which was chosen to bring six trial glasses near their measured densities. So fast a quench leaves more disorder than a real glass has, and the composition may really crystallise or unmix. VASP then calculated the cells in r²SCAN+rVV10 at one k-point, without spin. A cell counts as relaxed if no force is over 0.15 eV/Å. A learned potential proposes how the ions follow a strain or a field, and directions in which it slides are pinned. That can leave one cell's modulus a fifth too high. The moduli are Voigt's averages, an upper bound. Neighbours are counted within 0.4 Å of the sum of their covalent radii but not across four-membered rings, and their means are over the atoms. The mean bond length averages each kind of bond's median. The formation energy is from the elements' crystals and molecules, whose runs had their own cutoff and k-meshes, with no correction. The electrons' responses are plain r²SCAN's. The spectrum is of independent electrons on a finer mesh, with the empty bands raised by HSE06's shift. Tauc's line is fitted where α is 100,000 to 400,000 per cm. The index is at 1550 nm, from that spectrum alone. The index leaves out the defects' absorption, below the Tauc gap or under 0.25 eV in r²SCAN. A nearly gapless cell's index can be a fifth from the others'.", "check_against_measurements": {"summary": "Against measurements on chalcogenide films and glasses, this method's mean error, and its root-mean-square error in a change, were: density 3% low and 4% (32 cases, and 1 with no value); Young's modulus 14% low and 20% (32 cases); index 7% high and 11% (18 cases); dielectric constant κ 4% high and 24% (8 cases, and 2 with no value); Tauc gap 22% low and 29% (27 cases). Over amorphous materials of all sorts, they were 1% high and 2% for 50 bond lengths, and 1% high and 13% for 53 coordination numbers. Between like materials the Tauc gap did no better than predicting no change. There were too few cases to judge dielectric constant κ. No formation energy or thermal conductivity was compared.", "properties": {"density": {"bar": "met", "least_change_taken_as_resolved": "10%"}, "Young's modulus": {"bar": "missed, with an error in a change of 20%, against a bar of 13% and 44% for predicting no change", "least_change_taken_as_resolved": "22%"}, "refractive index": {"bar": "missed, with an error in a change of 11%, against a bar of 3.5% and 22% for predicting no change", "least_change_taken_as_resolved": "13%"}, "mean bond length": {"bar": "missed, with an error in a change of 2.7% among films, against a bar of 2% and 22% for predicting no change", "least_change_taken_as_resolved": "4%"}, "mean coordination number": {"bar": "missed, with an error in a change of 13% (15% among films), against a bar of 10% and 69% for predicting no change", "least_change_taken_as_resolved": "17%"}}, "failed": {"Tauc gap, between like materials": "an error in a change of 29%, against a bar of 9% and 24% for predicting no change"}}, "atoms_in_the_cell": {"Ge": 14, "Se": 86}, "density_g_per_cm3": 4.152, "youngs_modulus_gpa": 10.574, "mean_coordination": 2.28, "mean_bond_length_angstrom": 2.368, "formation_energy_ev_per_atom": -0.032, "bulk_modulus_gpa": 9.796, "shear_modulus_gpa": 4.005, "failures": [], "structure_from_the_learned_potential": {"cubic_cell_side_angstrom": 14.644, "positions_angstrom": {"Ge": [[9.714, 5.401, 4.982], [5.552, 13.555, 4.322], [12.038, 14.139, 0.514], [3.535, 5.269, 1.766], [5.179, 14.062, 13.092], [0.132, 12.937, 13.347], [1.584, 7.922, 2.769], [6.588, 4.227, 8.747], [10.479, 14.598, 11.903], [10.233, 3.211, 14.062], [6.922, 12.675, 1.197], [9.846, 3.387, 7.342], [13.79, 8.286, 11.973], [12.02, 6.215, 13.414]], "Se": [[1.975, 6.725, 0.753], [13.156, 11.301, 13.926], [0.696, 10.047, 2.319], [6.097, 6.547, 11.484], [14.029, 4.951, 3.042], [7.199, 13.245, 7.337], [12.447, 10.366, 4.48], [11.332, 13.063, 9.161], [7.353, 7.872, 4.287], [12.379, 12.698, 4.794], [6.871, 8.996, 8.106], [12.906, 12.175, 1.493], [3.234, 2.773, 12.688], [2.373, 6.583, 11.008], [7.852, 5.519, 10.26], [9.208, 13.55, 10.179], [0.348, 13.192, 7.318], [12.453, 4.043, 14.315], [7.508, 0.362, 4.163], [12.549, 1.134, 6.89], [4.859, 12.433, 2.362], [1.099, 3.494, 13.108], [10.188, 3.069, 4.991], [10.624, 9.65, 11.375], [13.769, 0.422, 13.783], [3.352, 7.206, 8.997], [12.597, 14.255, 10.825], [9.872, 6.872, 14.2], [3.698, 8.189, 3.8], [6.065, 14.618, 10.948], [9.094, 9.761, 7.979], [14.556, 13.525, 5.03], [2.896, 12.007, 10.843], [11.647, 2.455, 8.608], [9.549, 2.039, 1.381], [9.85, 2.234, 11.927], [5.976, 3.368, 5.445], [2.284, 11.826, 7.301], [14.391, 9.393, 7.549], [1.254, 1.92, 8.292], [7.719, 5.6, 3.735], [8.671, 4.95, 13.628], [6.071, 11.812, 5.866], [4.756, 3.32, 9.954], [5.465, 5.158, 6.852], [5.039, 11.663, 13.108], [7.955, 2.343, 8.29], [9.235, 10.094, 1.738], [13.285, 7.973, 14.304], [13.526, 2.74, 5.522], [3.544, 13.053, 8.854], [3.715, 0.362, 4.876], [7.069, 11.002, 14.166], [8.853, 14.004, 5.867], [12.861, 10.258, 11.001], [14.468, 7.056, 8.036], [0.641, 12.815, 11.006], [12.717, 6.327, 11.136], [2.153, 10.45, 0.438], [0.783, 3.961, 9.466], [5.946, 10.025, 9.971], [1.504, 8.605, 11.82], [5.57, 5.381, 0.542], [1.943, 12.749, 0.282], [6.221, 2.268, 11.454], [11.86, 5.793, 2.299], [3.896, 5.874, 4.054], [3.098, 0.496, 13.569], [10.269, 8.365, 9.459], [7.237, 8.932, 2.208], [6.843, 8.709, 11.747], [4.765, 1.593, 6.547], [1.899, 6.385, 7.283], [12.228, 9.612, 6.689], [6.919, 0.067, 14.594], [6.062, 3.037, 0.484], [11.59, 1.195, 2.144], [2.696, 3.046, 1.798], [11.292, 6.979, 4.205], [10.143, 13.447, 13.918], [1.231, 2.541, 6.096], [9.59, 5.755, 7.329], [0.132, 6.744, 4.277], [14.421, 2.836, 11.242], [8.801, 12.272, 2.597], [4.853, 2.262, 2.323]]}}, "structure_relaxed_by_dft": {"cubic_cell_side_angstrom": 14.617, "positions_angstrom": {"Ge": [[9.718, 5.43, 4.941], [5.559, 13.525, 4.352], [12.006, 14.158, 0.54], [3.509, 5.229, 1.795], [5.168, 14.02, 13.063], [0.095, 12.896, 13.309], [1.565, 7.887, 2.746], [6.591, 4.207, 8.703], [10.422, 14.532, 11.904], [10.176, 3.203, 14.057], [6.858, 12.599, 1.223], [9.857, 3.428, 7.3], [13.771, 8.305, 11.958], [11.993, 6.179, 13.331]], "Se": [[1.935, 6.655, 0.74], [13.066, 11.287, 13.917], [0.587, 9.973, 2.236], [6.187, 6.544, 11.468], [14.023, 4.898, 3.037], [7.23, 13.238, 7.352], [12.459, 10.384, 4.481], [11.234, 12.991, 9.105], [7.322, 7.825, 4.312], [12.398, 12.712, 4.858], [6.957, 8.933, 7.939], [12.887, 12.189, 1.515], [3.227, 2.777, 12.672], [2.429, 6.634, 10.992], [7.889, 5.429, 10.265], [9.13, 13.52, 10.178], [0.364, 13.129, 7.423], [12.409, 4.002, 14.235], [7.493, 0.361, 4.19], [12.499, 1.128, 6.906], [4.816, 12.344, 2.424], [1.092, 3.484, 13.077], [10.26, 3.115, 4.954], [10.549, 9.619, 11.312], [13.703, 0.437, 13.707], [3.354, 7.31, 8.971], [12.509, 14.195, 10.785], [9.857, 6.85, 14.147], [3.707, 8.245, 3.696], [6.14, 14.611, 10.957], [9.142, 9.77, 7.851], [14.569, 13.512, 5.123], [2.896, 11.926, 10.853], [11.649, 2.513, 8.596], [9.544, 2.06, 1.435], [9.761, 2.19, 11.936], [5.787, 3.438, 5.381], [2.348, 11.824, 7.359], [14.338, 9.422, 7.626], [1.293, 1.904, 8.284], [7.709, 5.587, 3.701], [8.636, 4.948, 13.572], [6.09, 11.785, 5.893], [4.765, 3.282, 9.919], [5.368, 5.171, 6.887], [5.006, 11.618, 13.058], [7.939, 2.339, 8.169], [9.22, 10.096, 1.79], [13.25, 7.918, 14.28], [13.526, 2.692, 5.515], [3.572, 13.074, 8.916], [3.705, 0.34, 4.911], [7.009, 10.932, 14.168], [8.87, 13.97, 5.885], [12.784, 10.294, 11.029], [14.446, 7.072, 7.987], [0.62, 12.654, 10.967], [12.745, 6.338, 11.066], [2.067, 10.384, 0.388], [0.814, 3.973, 9.433], [5.98, 9.968, 9.8], [1.519, 8.642, 11.804], [5.535, 5.323, 0.553], [1.906, 12.698, 0.276], [6.225, 2.294, 11.475], [11.866, 5.755, 2.258], [3.935, 5.934, 4.042], [3.058, 0.471, 13.459], [10.32, 8.366, 9.346], [7.219, 8.936, 2.256], [6.956, 8.722, 11.57], [4.695, 1.631, 6.57], [1.932, 6.435, 7.247], [12.209, 9.597, 6.683], [6.844, 0.043, 0.016], [6.043, 2.983, 0.501], [11.632, 1.273, 2.154], [2.701, 2.99, 1.939], [11.247, 7.034, 4.096], [10.097, 13.441, 13.968], [1.276, 2.478, 6.078], [9.508, 5.796, 7.287], [0.167, 6.667, 4.285], [14.365, 2.873, 11.185], [8.749, 12.269, 2.64], [4.882, 2.202, 2.375]]}}, "run_times": ["melt and quench on a learned NEP in LAMMPS, and an anneal on PET-MAD-S 1.6, 6 runs (100 atoms): 699 to 1,365 s each on 4 vCPUs (AMD EPYC, Intel Xeon).", "r²SCAN+rVV10 relaxation in VASP, 6 runs (100 atoms): 446 to 1,259 s each on 16 vCPUs (AMD EPYC, Intel Xeon).", "r²SCAN response to a field in VASP, 4 runs (100 atoms): 1,027 to 1,659 s each on 16 vCPUs (AMD EPYC, Intel Xeon).", "r²SCAN+rVV10 force constants in VASP, 4 runs (100 atoms): 539 to 782 s each on 16 vCPUs (AMD EPYC).", "r²SCAN+rVV10 elastic constants in VASP, 6 runs (100 atoms): 654 to 1,096 s each on 16 vCPUs (AMD EPYC, Intel Xeon).", "HSE06 levels in VASP, 4 runs (100 atoms): 223 to 268 s each on 16 vCPUs (AMD EPYC, Intel Xeon).", "r²SCAN optical spectrum in VASP, 4 runs (100 atoms): 418 to 895 s each on 16 vCPUs (AMD EPYC, Intel Xeon)."]}